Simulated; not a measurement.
{"formula": "Y2Ir4AlSi3", "space_group": "P-4m2", "property": "plasma frequency and Fermi velocity", "method": {"name": "r²SCAN", "program": "The DFT code and BoltzTraP2 26.3.1", "known_error": "In our tests on 28 metals, its plasma frequencies missed the measured ones by 13% in the median and were mostly too high, most of all in the magnets Fe and FeSn, at 1.7 and 2.6 times the measured."}, "notes": ["BoltzTraP2 interpolated the bands from 315 irreducible k-points. The sums over the Fermi surface are at 300 K, without spin–orbit coupling. The plasma frequency is Drude's, unscreened. All electrons are taken to have one mean free path λ, which isn't calculated. Correlations that make electrons heavier are left out."], "values": {"plasma_frequency_eV": 3.98, "rms_fermi_velocity_1e5_m_per_s": 4.18, "resistivity_times_mean_free_path_1e-16_ohm_m2": 14.4, "lowest_plasma_frequency_eV": 2.99, "highest_plasma_frequency_eV": 4.39, "resistivity_times_mean_free_path_along_best_axis_1e-16_ohm_m2": 12.4, "resistivity_times_mean_free_path_along_worst_axis_1e-16_ohm_m2": 21.1}, "structure": {"cell": {"a": 4.091, "c": 10.034}, "sites": [["Y", "2g", 0, 0.5, 0.2489], ["Ir", "1a", 0, 0, 0], ["Ir", "1b", 0.5, 0.5, 0], ["Ir", "2g", 0, 0.5, 0.6371], ["Al", "1c", 0.5, 0.5, 0.5], ["Si", "1d", 0, 0, 0.5], ["Si", "2g", 0, 0.5, 0.872]], "relaxed_in": "r²SCAN", "starting_structure": "a calculated one from the Alexandria database"}, "ground_state": {"method": "r²SCAN", "program": "dft", "energy_above_hull_meV_per_atom": 4, "magnetic_order": "none"}, "notes_on_the_results": {"notes": ["The plasma frequency is 4.39 eV in the ab plane and 2.99 along c, with a root mean square of 3.98. On their own k-mesh, these sums have 0.58 states per eV and atom at the Fermi level.", "The resistivity times λ is 12.4 × 10⁻¹⁶ Ω m² in the ab plane and 21.1 along c, with a harmonic mean of 14.4."]}, "run_times": {"this_property": ["r²SCAN single point with band energies (10 atoms, 256 k-points, bands at 56 k-points): 21 s on 4 vCPUs (AMD EPYC).", "r²SCAN single point with band energies, 4 runs (10 atoms, 256 k-points): from 11 s (bands at 135 k-points) to 24 s (bands at 320 k-points) on 16 vCPUs (AMD EPYC), summing to 68 s.", "BoltzTraP2, band interpolation and Boltzmann transport, 3 runs (10 atoms, 7 bands): from 5 s (56 irreducible k-points) to 6 s (315 irreducible k-points) on 4 vCPUs (AMD EPYC), summing to 17 s.", "Together these used 21 vCPU-minutes."]}}